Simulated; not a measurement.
{"formula": "LiNbO3", "space_group": "R3c", "property": "point defect", "of": {"defect": "interstitial Ti"}, "method": {"name": "HSE06 supercell at one k-point, with the atoms relaxed from where r²SCAN left them after a search in PBEsol, and corrected for its size, with r²SCAN's changes of energy in a larger supercell of 190 atoms", "program": "VASP 6.6.1, with our DFT code for the band gap and the permittivities, and pydefect 0.10.1 for the correction", "known_error": "Twelve levels of V to Ni in five semiconductors, none an oxide or halide, lay 0.2 eV too near the valence band on average and up to 0.75; those tests had no larger supercell and no relaxation in the hybrid. This method failed a later check on impurities of many sorts, though it would have passed without the cases in Ge. It missed 11 of 52 measured levels, and we allowed at most a fifth. With each missed one put at a band edge, it was off by 17% of the gap on average, and a guess of mid-gap by 24%. That leaves out 54 more, which it hadn't settled or hadn't been run for. Of the 33 in hosts other than Ge it missed 2, and was off by 9%, against that guess's 24%."}, "notes": ["Charges from +4 to +2 were calculated, in a supercell of 80 atoms whose images lie 10.3 Å apart. There, at one mean-value k-point, away from Γ, VASP relaxed twelve defect structures with PBEsol, and then, with r²SCAN, the best at each charge that the defect held. A relaxation stops, often at its first step in the second functional, once it is predicted to gain under 4 meV more in the first or 8 meV in the second, and that gain is counted. One that runs out of steps may have up to 50 meV left. The size correction (after Kumagai and Oba) uses a static permittivity of 24 to 39 by axis.", "Where Ti has a partly filled d or f shell, its levels are less sure, since its starting structures and spins come from semilocal functionals, and a hybrid too can misplace such a shell.", "In such a compound of Nb, HSE06's gap may be too wide as well as too narrow, and the levels' depths err with it.", "The remaining notes are on the crystal's structure and ground state.", "In a wide-gap oxide of Ti, V, Nb, Ta, Mo or W, the gap in r²SCAN is typically 0 to 15% below the measured edge of absorption, by our tests."], "caution": "Some of these results are doubtful; see the notes after them.", "values": {"host_band_gap_eV": 5.12, "stable_charges": null, "transition_levels": [{"charges": "+4/+3", "above_valence_band_eV": 3.73, "below_conduction_band_eV": 1.4}, {"charges": "+3/+2", "above_valence_band_eV": 4.15, "below_conduction_band_eV": 0.98}, {"charges": "+2/+1", "above_valence_band_eV": null, "below_conduction_band_eV": null}, {"charges": "+1/0", "above_valence_band_eV": null, "below_conduction_band_eV": null}], "capture_of_a_carrier": {"charge_before": 3, "captures": "hole", "zero_phonon_line_eV": 3.73, "relaxation_energy_eV": 1.22, "mean_phonon_energy_meV": 76, "huang_rhys_factor": 16.0, "classical_barrier_to_nonradiative_capture_eV": 1.28, "emission_peak_if_radiative_eV": 2.51, "emission_width_at_300_K_eV": 0.76}}, "structure": {"cell": {"a": 5.137, "c": 13.885}, "sites": [["Li", "6a", 0, 0, 0], ["Nb", "6a", 0, 0, 0.2178], ["O", "18b", 0.0448, 0.3436, 0.2808]], "relaxed_in": "r²SCAN", "starting_structure": "a measured one from the Crystallography Open Database"}, "ground_state": {"method": "r²SCAN", "program": "our DFT code", "energy_above_hull_meV_per_atom": 0, "magnetic_order": "none"}, "notes_on_the_results": {"notes": ["VASP then relaxed the perfect cell and four of the defect's structures in HSE06, on the same lattice. The perfect cell's atoms moved by up to 0.03 Å, which gained 0.18 eV, and the defect's structures were given the same moves beforehand. The valence-band top is the perfect cell's highest level, moved by r²SCAN's step from its k-point to the true top. The gap of 5.12 eV is HSE06's by our DFT code on r²SCAN's structure, plus the 0.09 eV by which relaxing widened it at the cell's k-point.", "With r²SCAN, VASP also relaxed the states that are stable or nearly so in a larger supercell, of 190 atoms whose images lie 13.7 Å apart, and corrected them likewise. That changed their energies by +0.14 eV at +4, +0.05 eV at +3 and +0.08 eV at +2. HSE06 wasn't run in that cell, and its energies at those charges are given the same changes.", "As the Fermi level rises through the gap, the defect's charge seems to go from +4 to +3, then +2, then +1, then 0. (+4/+3) lies 3.73 eV above the valence-band top and 1.40 eV below the conduction-band bottom. (+3/+2) lies 4.15 eV above the valence-band top and 0.98 eV below the conduction-band bottom. (+2/+1) isn't settled: at a charge of +1, its electron might trap itself in so polar a crystal, and no distortion that would trap it was calculated. (+1/0) isn't settled: at a charge of +1, its electron might trap itself in so polar a crystal, and no distortion that would trap it was calculated. It isn't known whether the defect can turn negative.", "Counting from the valence-band top, the study from r²SCAN's energies, in HSE06's gap of 5.03 eV on r²SCAN's structure, has (+4/+3) at 3.74 eV; (+3/+2) unsettled at 4.21 eV; (+2/+1) not settled; (+1/0) not settled. That study's energy at a charge of +3 isn't plain r²SCAN's, whose self-interaction tends to spread a carrier. The trapped electron's energy is taken from its orbital, as calculated in the same structure without that carrier. Not all of that study's levels are settled.", "At a charge of +4, it has 6 O at 1.87 to 2.08 Å, and one Li atom has moved 3.0 Å away from it. At a charge of +3, with one unpaired electron and 86% of the atoms' spin on one Ti, it has 6 O at 1.94 to 2.12 Å, and one Li atom has moved 3.1 Å away from it. At a charge of +2, it has 6 O at 1.98 to 2.07 Å, 1 Li at 2.38 Å and 1 Nb at 2.41 Å.", "The defect's own relaxation in HSE06 gained 0.05 eV at +4, 0.01 eV at +3 and 0.03 eV at +2. With self-interaction taken out, the study in r²SCAN traps an electron 1.29 eV from the conduction-band bottom, at a charge of +3. Methods can differ by half an eV or more on such a carrier, even on one structure.", "At a charge of +3 the defect can capture a hole from the valence-band top, which frees 3.73 eV. The atoms then move, by 1.5 amu^½ Å in mass-weighted distance, and give 1.22 eV to phonons, so the emission peaks at 2.51 eV. Of that relaxation, 0.51 eV is the correction for the cell's size, mostly for the ions' polarisation beyond it. The motion and its forces are only those within the cell. By the forces that set off that motion, the phonons' mean energy is 76 meV, and so the Huang–Rhys factor is 16. That makes the band 0.72 eV wide at half its height in the cold, and 0.76 eV at 300 K. The two states' parabolas cross 1.3 eV up, which is the classical barrier to capture without light. Any error in HSE06's gap passes into these energies. Stiff modes rule the phonons' mean energy, so the Huang–Rhys factor is a lower bound. This isn't the light of a transition within Ti's own d or f shells, which wasn't calculated. In our one test, HSE06 put the emission of C in GaN 0.6 eV too low.", "Each charge's spin was chosen at a k-point that splits degenerate levels, and in PBEsol unless another came close there, so a higher one may be the true one. Only its likeliest places were calculated, so a lower one may have been missed. At a charge of +4 and +3 it has pushed one Li so far that it may have taken that atom's site, and left that atom as the interstitial. The two may then cost less apart. Only the nearest neighbours are listed, so longer bonds may be left out.", "This defect has no settled list of stable charges in r²SCAN, HSE06 or DD-RSH-CAM, so the functionals aren't compared on those, or on whether it has donor or acceptor levels. Of the levels that can be compared, (+4/+3) differs most: HSE06 and DD-RSH-CAM put it 73% and 63% of the way up their gaps, and differ by 10% of the gap. Levels that aren't settled in r²SCAN, HSE06 or DD-RSH-CAM are left out of this comparison, and the functionals may differ more on those. These results aren't independent: each hybrid starts from r²SCAN's structures and spins and tries no other charge, and r²SCAN takes HSE06's band edges."]}, "run_times": {"this_property": ["Our DFT code, r²SCAN single point (10 atoms, 108 k-points): 6 s on 4 vCPUs (AMD EPYC).", "Our DFT code, HSE06 single point with band energies (10 atoms, 4×4×4 k-mesh, bands at 5 k-points): 23 s on 16 vCPUs (AMD EPYC).", "Our DFT code, r²SCAN single point with band energies (10 atoms, 6×6×6 k-mesh, bands at 4 k-points): 8 s on 4 vCPUs (AMD EPYC).", "Our DFT code, r²SCAN DFPT Γ-point phonons, permittivity and Born charges with their ground state (10 atoms, 108 k-points, further k-points of its own for the field's response): 26 s on 4 vCPUs (AMD EPYC 9R45).", "pydefect, finite-size charge corrections, 32 runs: 2 to 4 s each on 4 vCPUs, summing to 75 s.", "Its runs, timed or not, include those on the perfect crystal, and the semilocal search for the defect's structures."]}}